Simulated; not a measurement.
{"material": "amorphous Be₀.₈Ca₀.₂O₁ on 4H-SiC", "family": "amorphous insulators on GaN and silicon carbide", "design": {"channel": "4H-SiC", "host": "Be", "guest": "Ca", "share": 0.2, "nitrogen": 0}, "what": "one periodic stack of amorphous Be₀.₈Ca₀.₂O₁ and 4H-SiC(0001), with two interfaces", "formula": "Be52Ca13C120H24O77Si120", "method": "Quenched from the melt with the learned potential PET-MAD, and partly relaxed in r²SCAN with the channel's inner planes held. The barriers use this stack's line-up, HSE06 edges for the channel, and dielectric-dependent PBE0 edges for the vibrating glass. The channel is two mirrored halves, whose backs are capped with hydrogen and face each other across a gap.", "check_against_measurements": {"summary": "Barriers for holes were compared with 18 photoemission values from three groups, mostly of simple oxides on GaN. A change of insulator within one group's values was 0.63 eV off, against 1.03 eV for predicting no change, but among the metal oxides alone it was hardly better than predicting no change. Barriers for electrons failed the same check (1.6 eV off, no better than no change), and oxynitrides, the interface's own dipole and the other properties are unchecked.", "properties": {"barrier for holes": {"bar": "missed, with an error in a change of 0.63 eV, where 0.5 was allowed and predicting no change gives 1.03", "least_change_taken_as_resolved": "0.65 eV"}}, "failed": {"barrier for electrons": "an error in a change of 1.63 eV, against a bar of 0.50 and 1.60 for predicting no change"}}, "known_limit": "Against 12 measured cases on GaN and SiC, ten of this method's conduction edges were within about 0.8 eV, as often high as low. MgO's was about 3 eV too low, and that of an oxide of Al and Ti 1.5 eV too high. So a change in the barrier for electrons between insulators was no better than predicting none.", "caveats": ["By our own rule, a cell is partly crystallised if its cations' strongest Bragg peak is over half a perfect crystal's. Glassy ones have 0.15 to 0.4 of it, and some lie between.", "The hybrid's gaps of these glasses can miss those of real films by about 2 eV either way. Silica's is 9.9 eV against a measured 8.9 (Afanas'ev and Stesmans, 2000), and MgO's barriers on GaN are 2.3 eV for holes and 0.1 for electrons, against a measured 1.2 and 2.8 (Supardan and colleagues, 2019)."], "quench_ps": 14.4, "partly_crystallised": false, "strongest_bragg_peak_of_the_cations": 0.122, "barriers_ev": {"electrons": 1.372, "holes": 2.62}, "r2scan_gap_at_one_k_point_ev": 3.139, "largest_force_left_ev_angstrom": 0.07, "structure_from_learned_potential": {"lattice_angstrom": [[9.228, 5.328, 0.0], [-9.228, 5.328, 0.0], [0.0, 0.0, 44.717]], "sites_fractional": [["Si", 0.9936, 0.4971, 0.6137], ["Si", 0.1633, 0.8335, 0.6166], ["Si", 0.0033, 0.0055, 0.6129], ["Si", 0.1689, 0.3379, 0.6106], ["Si", 0.3333, 0.6653, 0.6113], ["Si", 0.3346, 0.1721, 0.6132], ["Si", 0.498, 0.502, 0.6129], ["Si", 0.6637, 0.8364, 0.6126], ["Si", 0.4947, 0.9943, 0.6145], ["Si", 0.6608, 0.3338, 0.6113], ["Si", 0.8308, 0.6686, 0.6143], ["Si", 0.8302, 0.171, 0.614], ["C", 0.1634, 0.6661, 0.6007], ["C", 0.3308, 0.0011, 0.601], ["C", 0.1683, 0.1698, 0.5981], ["C", 0.3341, 0.5014, 0.5972], ["C", 0.4975, 0.8337, 0.5977], ["C", 0.4976, 0.3362, 0.5982], ["C", 0.6646, 0.6685, 0.5995], ["C", 0.8335, 0.0037, 0.6003], ["C", 0.6616, 0.1646, 0.5994], ["C", 0.8307, 0.5011, 0.5989], ["C", 0.9992, 0.8353, 0.6001], ["C", 0.9987, 0.3341, 0.599], ["Si", 0.1656, 0.6667, 0.5574], ["Si", 0.3327, 0.9999, 0.5576], ["Si", 0.1672, 0.1669, 0.5562], ["Si", 0.3339, 0.5004, 0.5557], ["Si", 0.4996, 0.8337, 0.5562], ["Si", 0.4994, 0.3338, 0.5562], ["Si", 0.6663, 0.6668, 0.5569], ["Si", 0.8334, 0.0008, 0.5571], ["Si", 0.6655, 0.1657, 0.5569], ["Si", 0.8332, 0.5006, 0.5567], ["Si", 0.0002, 0.8336, 0.5574], ["Si", 0.9994, 0.3334, 0.5566], ["C", 0.1667, 0.5, 0.5426], ["C", 0.3333, 0.8333, 0.5426], ["C", 0.1667, 1.0, 0.5426], ["C", 0.3333, 0.3333, 0.5426], ["C", 0.5, 0.6667, 0.5426], ["C", 0.5, 0.1667, 0.5426], ["C", 0.6667, 0.5, 0.5426], ["C", 0.8333, 0.8333, 0.5426], ["C", 0.6667, 1.0, 0.5426], ["C", 0.8333, 0.3333, 0.5426], ["C", 0.0, 0.6667, 0.5426], ["C", 0.0, 0.1667, 0.5426], ["Si", 0.1667, 0.5, 0.5002], ["Si", 0.3333, 0.8333, 0.5002], ["Si", 0.1667, 1.0, 0.5002], ["Si", 0.3333, 0.3333, 0.5002], ["Si", 0.5, 0.6667, 0.5002], ["Si", 0.5, 0.1667, 0.5002], ["Si", 0.6667, 0.5, 0.5002], ["Si", 0.8333, 0.8333, 0.5002], ["Si", 0.6667, 1.0, 0.5002], ["Si", 0.8333, 0.3333, 0.5002], ["Si", 0.0, 0.6667, 0.5002], ["Si", 0.0, 0.1667, 0.5002], ["C", 0.1667, 0.6667, 0.4861], ["C", 0.3333, 0.0, 0.4861], ["C", 0.1667, 0.1667, 0.4861], ["C", 0.3333, 0.5, 0.4861], ["C", 0.5, 0.8333, 0.4861], ["C", 0.5, 0.3333, 0.4861], ["C", 0.6667, 0.6667, 0.4861], ["C", 0.8333, 0.0, 0.4861], ["C", 0.6667, 0.1667, 0.4861], ["C", 0.8333, 0.5, 0.4861], ["C", 0.0, 0.8333, 0.4861], ["C", 0.0, 0.3333, 0.4861], ["Si", 0.1667, 0.6667, 0.4439], ["Si", 0.3333, 0.0, 0.4439], ["Si", 0.1667, 0.1667, 0.4439], ["Si", 0.3333, 0.5, 0.4439], ["Si", 0.5, 0.8333, 0.4439], ["Si", 0.5, 0.3333, 0.4439], ["Si", 0.6667, 0.6667, 0.4439], ["Si", 0.8333, 0.0, 0.4439], ["Si", 0.6667, 0.1667, 0.4439], ["Si", 0.8333, 0.5, 0.4439], ["Si", 0.0, 0.8333, 0.4439], ["Si", 0.0, 0.3333, 0.4439], ["C", 1.0, 0.5, 0.43], ["C", 0.1667, 0.8333, 0.43], ["C", 0.0, 0.0, 0.43], ["C", 0.1667, 0.3333, 0.43], ["C", 0.3333, 0.6667, 0.43], ["C", 0.3333, 0.1667, 0.43], ["C", 0.5, 0.5, 0.43], ["C", 0.6667, 0.8333, 0.43], ["C", 0.5, 1.0, 0.43], ["C", 0.6667, 0.3333, 0.43], ["C", 0.8333, 0.6667, 0.43], ["C", 0.8333, 0.1667, 0.43], ["Si", 1.0, 0.5, 0.3876], ["Si", 0.1667, 0.8333, 0.3876], ["Si", 0.0, 0.0, 0.3876], ["Si", 0.1667, 0.3333, 0.3876], ["Si", 0.3333, 0.6667, 0.3876], ["Si", 0.3333, 0.1667, 0.3876], ["Si", 0.5, 0.5, 0.3876], ["Si", 0.6667, 0.8333, 0.3876], ["Si", 0.5, 1.0, 0.3876], ["Si", 0.6667, 0.3333, 0.3876], ["Si", 0.8333, 0.6667, 0.3876], ["Si", 0.8333, 0.1667, 0.3876], ["C", 0.1667, 0.6667, 0.3735], ["C", 0.3333, 0.0, 0.3735], ["C", 0.1667, 0.1667, 0.3735], ["C", 0.3333, 0.5, 0.3735], ["C", 0.5, 0.8333, 0.3735], ["C", 0.5, 0.3333, 0.3735], ["C", 0.6667, 0.6667, 0.3735], ["C", 0.8333, 0.0, 0.3735], ["C", 0.6667, 0.1667, 0.3735], ["C", 0.8333, 0.5, 0.3735], ["C", 0.0, 0.8333, 0.3735], ["C", 0.0, 0.3333, 0.3735], ["H", 0.1667, 0.6667, 0.3496], ["H", 0.3333, 0.0, 0.3496], ["H", 0.1667, 0.1667, 0.3496], ["H", 0.3333, 0.5, 0.3496], ["H", 0.5, 0.8333, 0.3496], ["H", 0.5, 0.3333, 0.3496], ["H", 0.6667, 0.6667, 0.3496], ["H", 0.8333, 0.0, 0.3496], ["H", 0.6667, 0.1667, 0.3496], ["H", 0.8333, 0.5, 0.3496], ["H", 0.0, 0.8333, 0.3496], ["H", 0.0, 0.3333, 0.3496], ["Si", 0.0006, 0.5019, 0.0003], ["Si", 0.1666, 0.8392, 0.998], ["Si", 0.0076, 0.0047, 0.9987], ["Si", 0.1776, 0.3428, 0.9989], ["Si", 0.3396, 0.6698, 0.0007], ["Si", 0.3381, 0.1717, 0.9984], ["Si", 0.5074, 0.5101, 0.0019], ["Si", 0.6719, 0.839, 0.0009], ["Si", 0.5054, 0.9982, 0.9987], ["Si", 0.6704, 0.336, 0.9996], ["Si", 0.8356, 0.6736, 0.0018], ["Si", 0.835, 0.1706, 0.9987], ["C", 0.1696, 0.6714, 0.0121], ["C", 0.3378, 0.0022, 0.012], ["C", 0.1713, 0.1718, 0.0131], ["C", 0.3385, 0.5054, 0.0153], ["C", 0.5039, 0.8356, 0.0149], ["C", 0.5039, 0.3379, 0.013], ["C", 0.6714, 0.6737, 0.0159], ["C", 0.8398, 0.0062, 0.0128], ["C", 0.6679, 0.1677, 0.0136], ["C", 0.8349, 0.504, 0.0143], ["C", 0.0039, 0.8381, 0.0147], ["C", 0.004, 0.3356, 0.0129], ["Si", 0.167, 0.6679, 0.0557], ["Si", 0.3341, 0.0002, 0.0553], ["Si", 0.1672, 0.1675, 0.0557], ["Si", 0.3339, 0.5007, 0.0568], ["Si", 0.5006, 0.8337, 0.0566], ["Si", 0.5003, 0.3336, 0.0559], ["Si", 0.6673, 0.668, 0.0572], ["Si", 0.8349, 0.0015, 0.0558], ["Si", 0.6665, 0.1664, 0.056], ["Si", 0.8334, 0.5005, 0.0564], ["Si", 0.001, 0.8345, 0.0565], ["Si", 0.0005, 0.3331, 0.0557], ["C", 0.1667, 0.5, 0.0703], ["C", 0.3333, 0.8333, 0.0703], ["C", 0.1667, 1.0, 0.0703], ["C", 0.3333, 0.3333, 0.0703], ["C", 0.5, 0.6667, 0.0703], ["C", 0.5, 0.1667, 0.0703], ["C", 0.6667, 0.5, 0.0703], ["C", 0.8333, 0.8333, 0.0703], ["C", 0.6667, 1.0, 0.0703], ["C", 0.8333, 0.3333, 0.0703], ["C", 0.0, 0.6667, 0.0703], ["C", 0.0, 0.1667, 0.0703], ["Si", 0.1667, 0.5, 0.1126], ["Si", 0.3333, 0.8333, 0.1126], ["Si", 0.1667, 1.0, 0.1126], ["Si", 0.3333, 0.3333, 0.1126], ["Si", 0.5, 0.6667, 0.1126], ["Si", 0.5, 0.1667, 0.1126], ["Si", 0.6667, 0.5, 0.1126], ["Si", 0.8333, 0.8333, 0.1126], ["Si", 0.6667, 1.0, 0.1126], ["Si", 0.8333, 0.3333, 0.1126], ["Si", 0.0, 0.6667, 0.1126], ["Si", 0.0, 0.1667, 0.1126], ["C", 0.1667, 0.6667, 0.1267], ["C", 0.3333, 0.0, 0.1267], ["C", 0.1667, 0.1667, 0.1267], ["C", 0.3333, 0.5, 0.1267], ["C", 0.5, 0.8333, 0.1267], ["C", 0.5, 0.3333, 0.1267], ["C", 0.6667, 0.6667, 0.1267], ["C", 0.8333, 0.0, 0.1267], ["C", 0.6667, 0.1667, 0.1267], ["C", 0.8333, 0.5, 0.1267], ["C", 0.0, 0.8333, 0.1267], ["C", 0.0, 0.3333, 0.1267], ["Si", 0.1667, 0.6667, 0.1689], ["Si", 0.3333, 0.0, 0.1689], ["Si", 0.1667, 0.1667, 0.1689], ["Si", 0.3333, 0.5, 0.1689], ["Si", 0.5, 0.8333, 0.1689], ["Si", 0.5, 0.3333, 0.1689], ["Si", 0.6667, 0.6667, 0.1689], ["Si", 0.8333, 0.0, 0.1689], ["Si", 0.6667, 0.1667, 0.1689], ["Si", 0.8333, 0.5, 0.1689], ["Si", 0.0, 0.8333, 0.1689], ["Si", 0.0, 0.3333, 0.1689], ["C", 1.0, 0.5, 0.1829], ["C", 0.1667, 0.8333, 0.1829], ["C", 0.0, 0.0, 0.1829], ["C", 0.1667, 0.3333, 0.1829], ["C", 0.3333, 0.6667, 0.1829], ["C", 0.3333, 0.1667, 0.1829], ["C", 0.5, 0.5, 0.1829], ["C", 0.6667, 0.8333, 0.1829], ["C", 0.5, 1.0, 0.1829], ["C", 0.6667, 0.3333, 0.1829], ["C", 0.8333, 0.6667, 0.1829], ["C", 0.8333, 0.1667, 0.1829], ["Si", 1.0, 0.5, 0.2252], ["Si", 0.1667, 0.8333, 0.2252], ["Si", 0.0, 0.0, 0.2252], ["Si", 0.1667, 0.3333, 0.2252], ["Si", 0.3333, 0.6667, 0.2252], ["Si", 0.3333, 0.1667, 0.2252], ["Si", 0.5, 0.5, 0.2252], ["Si", 0.6667, 0.8333, 0.2252], ["Si", 0.5, 1.0, 0.2252], ["Si", 0.6667, 0.3333, 0.2252], ["Si", 0.8333, 0.6667, 0.2252], ["Si", 0.8333, 0.1667, 0.2252], ["C", 0.1667, 0.6667, 0.2393], ["C", 0.3333, 0.0, 0.2393], ["C", 0.1667, 0.1667, 0.2393], ["C", 0.3333, 0.5, 0.2393], ["C", 0.5, 0.8333, 0.2393], ["C", 0.5, 0.3333, 0.2393], ["C", 0.6667, 0.6667, 0.2393], ["C", 0.8333, 0.0, 0.2393], ["C", 0.6667, 0.1667, 0.2393], ["C", 0.8333, 0.5, 0.2393], ["C", 0.0, 0.8333, 0.2393], ["C", 0.0, 0.3333, 0.2393], ["H", 0.1667, 0.6667, 0.2633], ["H", 0.3333, 0.0, 0.2633], ["H", 0.1667, 0.1667, 0.2633], ["H", 0.3333, 0.5, 0.2633], ["H", 0.5, 0.8333, 0.2633], ["H", 0.5, 0.3333, 0.2633], ["H", 0.6667, 0.6667, 0.2633], ["H", 0.8333, 0.0, 0.2633], ["H", 0.6667, 0.1667, 0.2633], ["H", 0.8333, 0.5, 0.2633], ["H", 0.0, 0.8333, 0.2633], ["H", 0.0, 0.3333, 0.2633], ["O", 0.8629, 0.4023, 0.9162], ["O", 0.537, 0.3628, 0.6988], ["O", 0.2231, 0.0631, 0.7256], ["O", 0.0249, 0.9939, 0.9619], ["Ca", 0.1891, 0.2724, 0.9168], ["Be", 0.422, 0.8157, 0.9455], ["O", 0.7867, 0.3321, 0.6963], ["O", 0.8118, 0.1682, 0.9616], ["O", 0.5343, 0.951, 0.8605], ["O", 0.2247, 0.3179, 0.7463], ["O", 0.4829, 0.9601, 0.651], ["Be", 0.3815, 0.6663, 0.712], ["Be", 0.23, 0.4677, 0.7329], ["O", 0.6831, 0.3352, 0.9631], ["Ca", 0.0258, 0.3324, 0.6888], ["Be", 0.9814, 0.2599, 0.8597], ["O", 0.7696, 0.0566, 0.8118], ["Be", 0.1673, 0.6344, 0.7444], ["Ca", 0.6355, 0.8763, 0.7815], ["Be", 0.4225, 0.6283, 0.8312], ["O", 0.5176, 0.9692, 0.962], ["O", 0.8375, 0.0907, 0.8618], ["O", 0.6606, 0.189, 0.8375], ["O", 0.2952, 0.8908, 0.8226], ["Be", 0.6869, 0.0042, 0.947], ["Be", 0.5466, 0.3384, 0.7713], ["Be", 0.0141, 0.6694, 0.7962], ["Be", 0.6995, 0.06, 0.8434], ["O", 0.6257, 0.408, 0.804], ["O", 0.2383, 0.7153, 0.8626], ["O", 0.0595, 0.2362, 0.8308], ["O", 0.6893, 0.3789, 0.7508], ["Be", 0.2549, 0.085, 0.8773], ["Be", 0.9906, 0.4075, 0.8956], ["O", 0.3551, 0.669, 0.9637], ["O", 0.1381, 0.7356, 0.7214], ["O", 0.6968, 0.9949, 0.9122], ["Be", 0.2889, 0.7699, 0.8013], ["Ca", 0.3138, 0.9503, 0.6932], ["Ca", 0.9784, 0.6445, 0.6816], ["Be", 0.9426, 0.8203, 0.8412], ["Be", 0.0817, 0.9094, 0.8973], ["O", 0.4194, 0.7567, 0.8142], ["O", 0.0023, 0.7131, 0.8285], ["O", 0.4995, 0.8004, 0.6964], ["O", 0.327, 0.6396, 0.7445], ["O", 0.1971, 0.0534, 0.9119], ["O", 0.6474, 0.8409, 0.6489], ["O", 0.9541, 0.8005, 0.9147], ["Be", 0.529, 0.0951, 0.8571], ["O", 0.8602, 0.117, 0.7179], ["Be", 0.6266, 0.2843, 0.7079], ["Be", 0.486, 0.8059, 0.6613], ["Ca", 0.6926, 0.711, 0.683], ["O", 0.9643, 0.4729, 0.6503], ["Ca", 0.7752, 0.4376, 0.8495], ["Be", 0.8082, 0.7325, 0.898], ["O", 0.266, 0.4995, 0.8396], ["O", 0.3401, 0.2002, 0.6506], ["Be", 0.8358, 0.1063, 0.8959], ["O", 0.8234, 0.195, 0.6503], ["Be", 0.7705, 0.4357, 0.7863], ["Be", 0.3903, 0.8379, 0.8426], ["Be", 0.7967, 0.3358, 0.6616], ["O", 0.5383, 0.1189, 0.7182], ["O", 0.3543, 0.6549, 0.6477], ["Be", 0.1991, 0.0299, 0.9477], ["Be", 0.157, 0.807, 0.8453], ["Be", 0.9096, 0.0707, 0.8297], ["O", 0.938, 0.941, 0.8213], ["Ca", 0.0066, 0.8328, 0.7401], ["Ca", 0.0874, 0.4148, 0.7943], ["O", 0.5442, 0.7203, 0.8741], ["O", 0.2144, 0.3747, 0.9633], ["Be", 0.9746, 0.8237, 0.9498], ["Be", 0.5067, 0.3498, 0.6644], ["Be", 0.3486, 0.3724, 0.7691], ["Be", 0.2614, 0.6968, 0.8977], ["O", 0.8279, 0.6961, 0.9653], ["O", 0.6777, 0.843, 0.9637], ["Be", 0.2347, 0.331, 0.8365], ["O", 0.7464, 0.6111, 0.7221], ["O", 0.561, 0.615, 0.8244], ["Be", 0.9813, 0.9668, 0.7881], ["Be", 0.5213, 0.4692, 0.8097], ["Ca", 0.296, 0.1052, 0.8172], ["Be", 0.5261, 0.1176, 0.7531], ["O", 0.3456, 0.3546, 0.8047], ["O", 0.4145, 0.129, 0.867], ["O", 0.8828, 0.6085, 0.7747], ["O", 0.5229, 0.5413, 0.9655], ["O", 0.5853, 0.4139, 0.8771], ["Be", 0.879, 0.9954, 0.7294], ["Be", 0.7877, 0.5485, 0.7473], ["Be", 0.5184, 0.6173, 0.9012], ["O", 0.0355, 0.043, 0.6489], ["Be", 0.585, 0.4671, 0.7262], ["O", 0.1285, 0.1851, 0.6925], ["Ca", 0.5809, 0.4109, 0.9275], ["O", 0.6486, 0.332, 0.6482], ["O", 0.905, 0.9077, 0.7033], ["Be", 0.5532, 0.8727, 0.8909], ["O", 0.4221, 0.1657, 0.7698], ["O", 0.3308, 0.1659, 0.9619], ["O", 0.804, 0.7341, 0.8632], ["O", 0.1281, 0.5624, 0.9103], ["O", 0.6693, 0.662, 0.9174], ["O", 0.1584, 0.828, 0.6529], ["Be", 0.3298, 0.5028, 0.6634], ["Be", 0.1911, 0.2022, 0.6601], ["Be", 0.0053, 0.0289, 0.683], ["O", 0.0006, 0.4256, 0.8592], ["O", 0.5025, 0.4509, 0.7567], ["O", 0.989, 0.2541, 0.8981], ["Ca", 0.8315, 0.2716, 0.7449], ["O", 0.1262, 0.9222, 0.864], ["O", 0.8265, 0.67, 0.6504], ["O", 0.1353, 0.9936, 0.7799], ["Be", 0.8182, 0.3293, 0.9488], ["O", 0.4077, 0.8038, 0.9118], ["Be", 0.7208, 0.1761, 0.8027], ["O", 0.3864, 0.4947, 0.9166], ["Be", 0.3609, 0.5198, 0.9501], ["O", 0.2805, 0.2493, 0.8629], ["Be", 0.6781, 0.6965, 0.9517], ["Be", 0.1644, 0.545, 0.8552], ["Be", 0.0055, 0.5253, 0.9319], ["Be", 0.2041, 0.1984, 0.7224], ["O", 0.6265, 0.092, 0.7728], ["O", 0.1914, 0.3493, 0.6477], ["Be", 0.6475, 0.6925, 0.8534], ["O", 0.2944, 0.5084, 0.6973], ["O", 0.1473, 0.8527, 0.9611], ["O", 0.4845, 0.4894, 0.6506], ["Ca", 0.6708, 0.0473, 0.6883], ["Be", 0.4449, 0.291, 0.8679], ["O", 0.8456, 0.3473, 0.7954], ["O", 0.9762, 0.4825, 0.9644], ["O", 0.1501, 0.6642, 0.7843], ["O", 0.0715, 0.4511, 0.739], ["Be", 0.2629, 0.0754, 0.7581], ["O", 0.874, 0.9399, 0.7618]]}, "structure_after_r2scan": {"lattice_angstrom": [[9.228, 5.328, 0.0], [-9.228, 5.328, 0.0], [0.0, 0.0, 44.717]], "sites_fractional": [["Si", 0.9921, 0.4937, 0.6136], ["Si", 0.163, 0.8311, 0.6163], ["Si", 0.0017, 0.0021, 0.6127], ["Si", 0.1673, 0.3345, 0.6106], ["Si", 0.3319, 0.6619, 0.6115], ["Si", 0.3335, 0.1687, 0.6129], ["Si", 0.4974, 0.4989, 0.6129], ["Si", 0.6628, 0.8333, 0.6129], ["Si", 0.4936, 0.991, 0.6144], ["Si", 0.6602, 0.3309, 0.6113], ["Si", 0.8304, 0.6658, 0.614], ["Si", 0.8289, 0.1677, 0.6137], ["C", 0.1627, 0.6635, 0.6008], ["C", 0.3304, 0.9985, 0.6009], ["C", 0.167, 0.167, 0.598], ["C", 0.3329, 0.4984, 0.5974], ["C", 0.4965, 0.8306, 0.5979], ["C", 0.497, 0.3336, 0.5981], ["C", 0.6641, 0.6663, 0.5996], ["C", 0.8321, 0.0007, 0.6002], ["C", 0.6605, 0.1621, 0.5993], ["C", 0.8298, 0.4985, 0.5988], ["C", 0.9987, 0.8329, 0.6], ["C", 0.9979, 0.3314, 0.599], ["Si", 0.1654, 0.6661, 0.5574], ["Si", 0.3327, 0.9995, 0.5575], ["Si", 0.167, 0.1665, 0.5562], ["Si", 0.3338, 0.4999, 0.5558], ["Si", 0.4994, 0.833, 0.5563], ["Si", 0.4993, 0.3335, 0.5562], ["Si", 0.666, 0.6664, 0.557], ["Si", 0.8331, 0.0002, 0.5571], ["Si", 0.6651, 0.1651, 0.5569], ["Si", 0.833, 0.5001, 0.5567], ["Si", 0.0, 0.8331, 0.5573], ["Si", 0.9994, 0.333, 0.5566], ["C", 0.1667, 0.5, 0.5426], ["C", 0.3333, 0.8333, 0.5426], ["C", 0.1667, 1.0, 0.5426], ["C", 0.3333, 0.3333, 0.5426], ["C", 0.5, 0.6667, 0.5426], ["C", 0.5, 0.1667, 0.5426], ["C", 0.6667, 0.5, 0.5426], ["C", 0.8333, 0.8333, 0.5426], ["C", 0.6667, 1.0, 0.5426], ["C", 0.8333, 0.3333, 0.5426], ["C", 0.0, 0.6667, 0.5426], ["C", 0.0, 0.1667, 0.5426], ["Si", 0.1667, 0.5, 0.5002], ["Si", 0.3333, 0.8333, 0.5002], ["Si", 0.1667, 1.0, 0.5002], ["Si", 0.3333, 0.3333, 0.5002], ["Si", 0.5, 0.6667, 0.5002], ["Si", 0.5, 0.1667, 0.5002], ["Si", 0.6667, 0.5, 0.5002], ["Si", 0.8333, 0.8333, 0.5002], ["Si", 0.6667, 1.0, 0.5002], ["Si", 0.8333, 0.3333, 0.5002], ["Si", 0.0, 0.6667, 0.5002], ["Si", 0.0, 0.1667, 0.5002], ["C", 0.1667, 0.6667, 0.4861], ["C", 0.3333, 0.0, 0.4861], ["C", 0.1667, 0.1667, 0.4861], ["C", 0.3333, 0.5, 0.4861], ["C", 0.5, 0.8333, 0.4861], ["C", 0.5, 0.3333, 0.4861], ["C", 0.6667, 0.6667, 0.4861], ["C", 0.8333, 0.0, 0.4861], ["C", 0.6667, 0.1667, 0.4861], ["C", 0.8333, 0.5, 0.4861], ["C", 0.0, 0.8333, 0.4861], ["C", 0.0, 0.3333, 0.4861], ["Si", 0.1667, 0.6667, 0.4439], ["Si", 0.3333, 0.0, 0.4439], ["Si", 0.1667, 0.1667, 0.4439], ["Si", 0.3333, 0.5, 0.4439], ["Si", 0.5, 0.8333, 0.4439], ["Si", 0.5, 0.3333, 0.4439], ["Si", 0.6667, 0.6667, 0.4439], ["Si", 0.8333, 0.0, 0.4439], ["Si", 0.6667, 0.1667, 0.4439], ["Si", 0.8333, 0.5, 0.4439], ["Si", 0.0, 0.8333, 0.4439], ["Si", 0.0, 0.3333, 0.4439], ["C", 1.0, 0.5, 0.43], ["C", 0.1667, 0.8333, 0.43], ["C", 0.0, 0.0, 0.43], ["C", 0.1667, 0.3333, 0.43], ["C", 0.3333, 0.6667, 0.43], ["C", 0.3333, 0.1667, 0.43], ["C", 0.5, 0.5, 0.43], ["C", 0.6667, 0.8333, 0.43], ["C", 0.5, 1.0, 0.43], ["C", 0.6667, 0.3333, 0.43], ["C", 0.8333, 0.6667, 0.43], ["C", 0.8333, 0.1667, 0.43], ["Si", 1.0, 0.5, 0.3876], ["Si", 0.1667, 0.8333, 0.3876], ["Si", 0.0, 0.0, 0.3876], ["Si", 0.1667, 0.3333, 0.3876], ["Si", 0.3333, 0.6667, 0.3876], ["Si", 0.3333, 0.1667, 0.3876], ["Si", 0.5, 0.5, 0.3876], ["Si", 0.6667, 0.8333, 0.3876], ["Si", 0.5, 1.0, 0.3876], ["Si", 0.6667, 0.3333, 0.3876], ["Si", 0.8333, 0.6667, 0.3876], ["Si", 0.8333, 0.1667, 0.3876], ["C", 0.1667, 0.6667, 0.3735], ["C", 0.3333, 0.0, 0.3735], ["C", 0.1667, 0.1667, 0.3735], ["C", 0.3333, 0.5, 0.3735], ["C", 0.5, 0.8333, 0.3735], ["C", 0.5, 0.3333, 0.3735], ["C", 0.6667, 0.6667, 0.3735], ["C", 0.8333, 0.0, 0.3735], ["C", 0.6667, 0.1667, 0.3735], ["C", 0.8333, 0.5, 0.3735], ["C", 0.0, 0.8333, 0.3735], ["C", 0.0, 0.3333, 0.3735], ["H", 0.1667, 0.6667, 0.3496], ["H", 0.3333, 0.0, 0.3496], ["H", 0.1667, 0.1667, 0.3496], ["H", 0.3333, 0.5, 0.3496], ["H", 0.5, 0.8333, 0.3496], ["H", 0.5, 0.3333, 0.3496], ["H", 0.6667, 0.6667, 0.3496], ["H", 0.8333, 0.0, 0.3496], ["H", 0.6667, 0.1667, 0.3496], ["H", 0.8333, 0.5, 0.3496], ["H", 0.0, 0.8333, 0.3496], ["H", 0.0, 0.3333, 0.3496], ["Si", 0.9988, 0.4987, 0.0001], ["Si", 0.1655, 0.8362, 0.9983], ["Si", 0.0056, 0.0013, 0.9985], ["Si", 0.175, 0.3393, 0.9993], ["Si", 0.3375, 0.6663, 0.0007], ["Si", 0.3361, 0.1688, 0.9982], ["Si", 0.5053, 0.5065, 0.0022], ["Si", 0.6697, 0.8353, 0.0008], ["Si", 0.5032, 0.9949, 0.9986], ["Si", 0.669, 0.3326, 0.9996], ["Si", 0.834, 0.6703, 0.002], ["Si", 0.8328, 0.1668, 0.9989], ["C", 0.1681, 0.6684, 0.012], ["C", 0.3367, 0.0003, 0.0119], ["C", 0.1696, 0.1688, 0.013], ["C", 0.3367, 0.5023, 0.0154], ["C", 0.5021, 0.8327, 0.0148], ["C", 0.5023, 0.3349, 0.0128], ["C", 0.6698, 0.6706, 0.0159], ["C", 0.838, 0.0029, 0.0127], ["C", 0.6663, 0.1648, 0.0136], ["C", 0.8338, 0.5013, 0.0142], ["C", 0.0026, 0.8354, 0.0146], ["C", 0.0022, 0.3328, 0.0129], ["Si", 0.1667, 0.6673, 0.0556], ["Si", 0.334, 0.9998, 0.0553], ["Si", 0.1668, 0.1668, 0.0556], ["Si", 0.3337, 0.5003, 0.0568], ["Si", 0.5003, 0.8332, 0.0565], ["Si", 0.5, 0.333, 0.0559], ["Si", 0.667, 0.6676, 0.0572], ["Si", 0.8347, 0.0009, 0.0557], ["Si", 0.6661, 0.1658, 0.0559], ["Si", 0.8332, 0.5001, 0.0563], ["Si", 0.0007, 0.8339, 0.0564], ["Si", 0.0001, 0.3325, 0.0557], ["C", 0.1667, 0.5, 0.0703], ["C", 0.3333, 0.8333, 0.0703], ["C", 0.1667, 1.0, 0.0703], ["C", 0.3333, 0.3333, 0.0703], ["C", 0.5, 0.6667, 0.0703], ["C", 0.5, 0.1667, 0.0703], ["C", 0.6667, 0.5, 0.0703], ["C", 0.8333, 0.8333, 0.0703], ["C", 0.6667, 1.0, 0.0703], ["C", 0.8333, 0.3333, 0.0703], ["C", 0.0, 0.6667, 0.0703], ["C", 0.0, 0.1667, 0.0703], ["Si", 0.1667, 0.5, 0.1126], ["Si", 0.3333, 0.8333, 0.1126], ["Si", 0.1667, 1.0, 0.1126], ["Si", 0.3333, 0.3333, 0.1126], ["Si", 0.5, 0.6667, 0.1126], ["Si", 0.5, 0.1667, 0.1126], ["Si", 0.6667, 0.5, 0.1126], ["Si", 0.8333, 0.8333, 0.1126], ["Si", 0.6667, 1.0, 0.1126], ["Si", 0.8333, 0.3333, 0.1126], ["Si", 0.0, 0.6667, 0.1126], ["Si", 0.0, 0.1667, 0.1126], ["C", 0.1667, 0.6667, 0.1267], ["C", 0.3333, 0.0, 0.1267], ["C", 0.1667, 0.1667, 0.1267], ["C", 0.3333, 0.5, 0.1267], ["C", 0.5, 0.8333, 0.1267], ["C", 0.5, 0.3333, 0.1267], ["C", 0.6667, 0.6667, 0.1267], ["C", 0.8333, 0.0, 0.1267], ["C", 0.6667, 0.1667, 0.1267], ["C", 0.8333, 0.5, 0.1267], ["C", 0.0, 0.8333, 0.1267], ["C", 0.0, 0.3333, 0.1267], ["Si", 0.1667, 0.6667, 0.1689], ["Si", 0.3333, 0.0, 0.1689], ["Si", 0.1667, 0.1667, 0.1689], ["Si", 0.3333, 0.5, 0.1689], ["Si", 0.5, 0.8333, 0.1689], ["Si", 0.5, 0.3333, 0.1689], ["Si", 0.6667, 0.6667, 0.1689], ["Si", 0.8333, 0.0, 0.1689], ["Si", 0.6667, 0.1667, 0.1689], ["Si", 0.8333, 0.5, 0.1689], ["Si", 0.0, 0.8333, 0.1689], ["Si", 0.0, 0.3333, 0.1689], ["C", 1.0, 0.5, 0.1829], ["C", 0.1667, 0.8333, 0.1829], ["C", 0.0, 0.0, 0.1829], ["C", 0.1667, 0.3333, 0.1829], ["C", 0.3333, 0.6667, 0.1829], ["C", 0.3333, 0.1667, 0.1829], ["C", 0.5, 0.5, 0.1829], ["C", 0.6667, 0.8333, 0.1829], ["C", 0.5, 1.0, 0.1829], ["C", 0.6667, 0.3333, 0.1829], ["C", 0.8333, 0.6667, 0.1829], ["C", 0.8333, 0.1667, 0.1829], ["Si", 1.0, 0.5, 0.2252], ["Si", 0.1667, 0.8333, 0.2252], ["Si", 0.0, 0.0, 0.2252], ["Si", 0.1667, 0.3333, 0.2252], ["Si", 0.3333, 0.6667, 0.2252], ["Si", 0.3333, 0.1667, 0.2252], ["Si", 0.5, 0.5, 0.2252], ["Si", 0.6667, 0.8333, 0.2252], ["Si", 0.5, 1.0, 0.2252], ["Si", 0.6667, 0.3333, 0.2252], ["Si", 0.8333, 0.6667, 0.2252], ["Si", 0.8333, 0.1667, 0.2252], ["C", 0.1667, 0.6667, 0.2393], ["C", 0.3333, 0.0, 0.2393], ["C", 0.1667, 0.1667, 0.2393], ["C", 0.3333, 0.5, 0.2393], ["C", 0.5, 0.8333, 0.2393], ["C", 0.5, 0.3333, 0.2393], ["C", 0.6667, 0.6667, 0.2393], ["C", 0.8333, 0.0, 0.2393], ["C", 0.6667, 0.1667, 0.2393], ["C", 0.8333, 0.5, 0.2393], ["C", 0.0, 0.8333, 0.2393], ["C", 0.0, 0.3333, 0.2393], ["H", 0.1667, 0.6667, 0.2633], ["H", 0.3333, 0.0, 0.2633], ["H", 0.1667, 0.1667, 0.2633], ["H", 0.3333, 0.5, 0.2633], ["H", 0.5, 0.8333, 0.2633], ["H", 0.5, 0.3333, 0.2633], ["H", 0.6667, 0.6667, 0.2633], ["H", 0.8333, 0.0, 0.2633], ["H", 0.6667, 0.1667, 0.2633], ["H", 0.8333, 0.5, 0.2633], ["H", 0.0, 0.8333, 0.2633], ["H", 0.0, 0.3333, 0.2633], ["O", 0.8599, 0.3839, 0.916], ["O", 0.5307, 0.3465, 0.6988], ["O", 0.219, 0.048, 0.7258], ["O", 0.0221, 0.9891, 0.9616], ["Ca", 0.185, 0.2553, 0.9193], ["Be", 0.4171, 0.8094, 0.9456], ["O", 0.7803, 0.3165, 0.6964], ["O", 0.8084, 0.161, 0.9617], ["O", 0.5294, 0.9321, 0.8598], ["O", 0.2186, 0.3018, 0.7468], ["O", 0.4811, 0.9547, 0.6509], ["Be", 0.3784, 0.6546, 0.7124], ["Be", 0.2267, 0.452, 0.7326], ["O", 0.6797, 0.3282, 0.9631], ["Ca", 0.022, 0.32, 0.6878], ["Be", 0.9777, 0.2385, 0.86], ["O", 0.7662, 0.038, 0.812], ["Be", 0.1615, 0.6159, 0.7443], ["Ca", 0.632, 0.8635, 0.781], ["Be", 0.4131, 0.6045, 0.8298], ["O", 0.5136, 0.9635, 0.9619], ["O", 0.8331, 0.068, 0.8622], ["O", 0.6606, 0.1721, 0.8381], ["O", 0.2897, 0.8701, 0.8223], ["Be", 0.6831, 0.994, 0.9473], ["Be", 0.5408, 0.3184, 0.7712], ["Be", 0.0066, 0.6471, 0.7963], ["Be", 0.6961, 0.0407, 0.8437], ["O", 0.621, 0.3885, 0.8039], ["O", 0.2332, 0.6954, 0.8625], ["O", 0.0548, 0.2146, 0.8311], ["O", 0.6839, 0.3585, 0.7507], ["Be", 0.253, 0.0685, 0.8774], ["Be", 0.9869, 0.3865, 0.8959], ["O", 0.3519, 0.6631, 0.9637], ["O", 0.1364, 0.7204, 0.7215], ["O", 0.6909, 0.9825, 0.9123], ["Be", 0.2827, 0.7496, 0.8008], ["Ca", 0.315, 0.9384, 0.6932], ["Ca", 0.9827, 0.6428, 0.6803], ["Be", 0.9319, 0.7959, 0.8408], ["Be", 0.08, 0.8944, 0.8974], ["O", 0.4124, 0.7348, 0.8137], ["O", 0.9963, 0.6924, 0.8287], ["O", 0.4918, 0.7917, 0.6966], ["O", 0.3227, 0.6227, 0.7449], ["O", 0.1964, 0.0385, 0.9119], ["O", 0.6455, 0.8352, 0.6494], ["O", 0.9508, 0.7887, 0.9148], ["Be", 0.5256, 0.077, 0.8568], ["O", 0.8567, 0.0983, 0.7171], ["Be", 0.6214, 0.2702, 0.7091], ["Be", 0.4822, 0.7986, 0.6614], ["Ca", 0.6896, 0.6997, 0.6823], ["O", 0.9617, 0.4669, 0.6503], ["Ca", 0.7715, 0.4191, 0.851], ["Be", 0.8042, 0.7171, 0.8983], ["O", 0.2587, 0.4791, 0.8396], ["O", 0.3387, 0.1953, 0.6503], ["Be", 0.832, 0.0871, 0.8961], ["O", 0.8214, 0.1894, 0.6501], ["Be", 0.7657, 0.4148, 0.7863], ["Be", 0.3849, 0.8169, 0.8423], ["Be", 0.7928, 0.3278, 0.6618], ["O", 0.5353, 0.1032, 0.7188], ["O", 0.352, 0.6486, 0.6479], ["Be", 0.2016, 0.019, 0.9477], ["Be", 0.1522, 0.7879, 0.8453], ["Be", 0.9048, 0.0495, 0.83], ["O", 0.9313, 0.9193, 0.8212], ["Ca", 0.0025, 0.8141, 0.7403], ["Ca", 0.0838, 0.3934, 0.7941], ["O", 0.5429, 0.7071, 0.875], ["O", 0.2106, 0.3692, 0.9636], ["Be", 0.9704, 0.8192, 0.9498], ["Be", 0.5044, 0.3397, 0.6643], ["Be", 0.342, 0.3529, 0.7695], ["Be", 0.2573, 0.6804, 0.8977], ["O", 0.8256, 0.6925, 0.9655], ["O", 0.6744, 0.837, 0.9636], ["Be", 0.2295, 0.3113, 0.8372], ["O", 0.7324, 0.5947, 0.723], ["O", 0.5536, 0.593, 0.8252], ["Be", 0.9741, 0.9461, 0.7879], ["Be", 0.5159, 0.4477, 0.8106], ["Ca", 0.2876, 0.0833, 0.8175], ["Be", 0.5209, 0.099, 0.7536], ["O", 0.3405, 0.3354, 0.8049], ["O", 0.4119, 0.112, 0.8665], ["O", 0.8757, 0.5883, 0.7745], ["O", 0.5196, 0.5363, 0.9657], ["O", 0.5809, 0.3957, 0.8784], ["Be", 0.8758, 0.9766, 0.7288], ["Be", 0.7759, 0.5297, 0.7476], ["Be", 0.5157, 0.6052, 0.9021], ["O", 0.0328, 0.0374, 0.6488], ["Be", 0.5728, 0.4522, 0.7256], ["O", 0.1285, 0.1747, 0.6926], ["Ca", 0.5677, 0.3966, 0.929], ["O", 0.6475, 0.3279, 0.6481], ["O", 0.9074, 0.8918, 0.7029], ["Be", 0.5487, 0.8582, 0.8911], ["O", 0.4162, 0.1453, 0.7703], ["O", 0.329, 0.1622, 0.9615], ["O", 0.798, 0.7133, 0.8635], ["O", 0.1247, 0.5437, 0.91], ["O", 0.6661, 0.6491, 0.918], ["O", 0.1589, 0.825, 0.6527], ["Be", 0.3299, 0.4952, 0.6633], ["Be", 0.1892, 0.1951, 0.6599], ["Be", 0.0056, 0.0177, 0.683], ["O", 0.9949, 0.4035, 0.8595], ["O", 0.494, 0.4271, 0.7565], ["O", 0.9864, 0.2337, 0.8982], ["Ca", 0.827, 0.2527, 0.7444], ["O", 0.1255, 0.9053, 0.8642], ["O", 0.8265, 0.6648, 0.6501], ["O", 0.1289, 0.9734, 0.7799], ["Be", 0.8114, 0.316, 0.9489], ["O", 0.4022, 0.7922, 0.9118], ["Be", 0.7185, 0.1586, 0.803], ["O", 0.3816, 0.4823, 0.917], ["Be", 0.356, 0.5126, 0.9504], ["O", 0.2776, 0.2319, 0.8631], ["Be", 0.6749, 0.6887, 0.9521], ["Be", 0.1581, 0.5248, 0.8556], ["Be", 0.0019, 0.509, 0.9315], ["Be", 0.2021, 0.1844, 0.7225], ["O", 0.6215, 0.074, 0.7734], ["O", 0.1897, 0.3432, 0.6478], ["Be", 0.6406, 0.6731, 0.8541], ["O", 0.2965, 0.4971, 0.6975], ["O", 0.1488, 0.8503, 0.9613], ["O", 0.4842, 0.4845, 0.6507], ["Ca", 0.6696, 0.0386, 0.6872], ["Be", 0.4417, 0.2735, 0.8684], ["O", 0.8431, 0.3281, 0.795], ["O", 0.9734, 0.4772, 0.9643], ["O", 0.1427, 0.6427, 0.7842], ["O", 0.0671, 0.4336, 0.738], ["Be", 0.2575, 0.0565, 0.7583], ["O", 0.8689, 0.922, 0.7614]]}, "definitions": "The barrier for holes is the channel's valence edge less the insulator's, and that for electrons is the insulator's conduction edge less the channel's. By our own rule, the glass's valence edge passes over one filled level for every 20 anions, which in oxides usually puts it 0.2 to 0.7 eV under the highest, and with nitrogen can put it further. Its conduction edge passes over up to as many empty levels that are spread over fewer than ten atoms.", "run_times": ["r²SCAN and HSE06 on the channel's crystal (8 atoms): 8 s on 16 vCPUs (Intel Xeon).", "melt, quench and vibrations of the glass with PET-MAD, 6 runs (140 atoms): 3,259 to 3,613 s each on 4 vCPUs (AMD EPYC).", "r²SCAN relaxation of the glass in the DFT code, 6 runs (140 atoms): 120 to 426 s each on 16 vCPUs (AMD EPYC, Intel Xeon).", "levels of the glass in the DFT code, once with HSE06 and twice with dielectric-dependent PBE0, 6 runs (140 atoms): 151 to 317 s each on 16 vCPUs (AMD EPYC, Intel Xeon).", "melt and quench of the insulator on the channel with PET-MAD, 10 runs (310 atoms): 1,096 to 2,112 s each on 16 vCPUs (AMD EPYC, Intel Xeon).", "r²SCAN relaxation of the stack in the DFT code, 10 runs (406 atoms): 136 to 424 s each on 16 vCPUs (AMD EPYC, Intel Xeon)."]}